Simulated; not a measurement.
{"formula": "Mn5FeCo4", "space_group": "P4/mmm", "property": "electric field gradients and quadrupole couplings", "method": {"name": "r²SCAN", "program": "dft", "known_error": "In our tests on 74 crystals, none a known magnet or with a U, 83 quadrupole couplings lay typically 10% from the measured ones, but small ones can be far off, and in four salts with nearly degenerate d orbitals Fe's Mössbauer splittings were mostly 1.6 to 3 times too large."}, "notes": ["The gradients are for atoms at rest. Vzz is the tensor's principal value of largest size. A coupling is the size of eQVzz/h, for the isotope's tabulated quadrupole moment Q (Stone, IAEA, INDC(NDS)-0833, 2021). A site's number counts its element's sites in the structure's order.", "The gradients are those of the magnetic state, whose order, uneven filling of the orbitals or slight distortion can give a site a gradient or an asymmetry that the structure's symmetry forbids. Where it makes a site's atoms differ, the largest is given. An NQR line leaves out the hyperfine field of that order, which would split it.", "The remaining notes are on the crystal's structure and ground state.", "r²SCAN puts the magnetic metals Cr, Fe and Co too low in energy beside many of their compounds, so one that has been made can seem unstable, most of all where that element is among its competing phases.", "r²SCAN can give a metal moments that are too large, or that the real one lacks, and can choose the wrong order.", "r²SCAN's large moments on Mn made several metals' volumes over 5% too large in our tests."], "caution": "Some of these results are doubtful; see the notes after them.", "values": {"sites": {"Mn1": {"Vzz_1e21_V_per_m2": -0.75, "asymmetry": 0.0, "isotope": "55Mn", "quadrupole_coupling_size_MHz": 6.01, "highest_NQR_line_MHz": 1.8}, "Mn2": {"Vzz_1e21_V_per_m2": -0.21, "asymmetry": 0.0, "isotope": "55Mn", "quadrupole_coupling_size_MHz": 1.65, "highest_NQR_line_MHz": 0.494}, "Mn3": {"Vzz_1e21_V_per_m2": 1.05, "asymmetry": 0.0, "isotope": "55Mn", "quadrupole_coupling_size_MHz": 8.36, "highest_NQR_line_MHz": 2.51}, "Fe": {"Vzz_1e21_V_per_m2": -2.86, "asymmetry": 0.0}, "Co1": {"Vzz_1e21_V_per_m2": -1.22, "asymmetry": 0.0, "Vzz_axis": "along c", "isotope": "59Co", "quadrupole_coupling_size_MHz": 12.3, "highest_NQR_line_MHz": 2.64}, "Co2": {"Vzz_1e21_V_per_m2": 1.21, "asymmetry": 0.0, "Vzz_axis": "along c", "isotope": "59Co", "quadrupole_coupling_size_MHz": 12.3, "highest_NQR_line_MHz": 2.63}}}, "structure": {"cell": {"a": 2.89, "c": 14.207}, "sites": [["Mn", "1a", 0, 0, 0], ["Mn", "2g", 0, 0, 0.1969], ["Mn", "2g", 0, 0, 0.3939], ["Fe", "1d", 0.5, 0.5, 0.5], ["Co", "2h", 0.5, 0.5, 0.0978], ["Co", "2h", 0.5, 0.5, 0.2995]], "relaxed_in": "r²SCAN", "starting_structure": "a calculated one from the Alexandria database"}, "ground_state": {"method": "r²SCAN", "program": "dft", "energy_above_hull_meV_per_atom": 166, "magnetic_order": "ferrimagnetic", "kind_of_order_is_decided_in_this_method": false}, "notes_on_the_results": {"notes": ["By Löwdin's projections, Co1's d orbitals hold 7.86 electrons, and dxy + dx²−y² − (dxz + dyz)/2 − dz² is −0.03, with z along the axis of Vzz; Co2's d orbitals hold 7.86 electrons, and dxy + dx²−y² − (dxz + dyz)/2 − dz² is 0.00, with z along the axis of Vzz. These counts move charge from anions to cations, so they compare only between sites with like neighbours, and to about 0.03 electron. A positive imbalance makes Vzz more positive, but uneven p orbitals, which aren't counted, often outweigh it.", "At Mn1, Mn2, Mn3 and Fe, a coarser mesh of k-points may change the gradient by up to a quarter, or by 0.04 × 10²¹ V/m² where it is small.", "The remaining notes are on the crystal's structure and ground state.", "The magnetic order is undecided, since the lowest states are too close to rank with confidence."]}, "run_times": {"this_property": ["r²SCAN single point with electric field gradients, 2 runs (10 atoms, spin-polarised): 64 s (1,536 k-points) and 2.3 min (3,136 k-points) on 16 vCPUs (AMD EPYC).", "r²SCAN single point (10 atoms, 864 k-points, spin-polarised): 52 s on 16 vCPUs (AMD EPYC).", "Together these used 68 vCPU-minutes."]}}